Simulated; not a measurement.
{"formula": "ZnIn2TiO6", "space_group": "R3", "property": "Raman spectrum", "method": {"name": "harmonic modes at Γ, from force constants, Born charges and Raman tensors by perturbation theory in r²SCAN, with Placzek's formula for a powder's areas at 532 nm and 300 K, off resonance", "program": "The DFT code, with our own scripts for the modes, their symmetries and their areas", "known_error": "In our tests on 40 insulators, half of 110 measured Raman lines were met within 1.4%, and nine in ten within 7%; the line of largest area was the one that is measured strongest in 8 of 10 crystals (whose spectra we took from memory), and no efficiency was set against a measured one."}, "notes": ["Strongest means of largest area. Widths aren't calculated, and a narrow line may stand taller.", "Only a few kinds of bond are examined in naming a mode's motion, so it may also stretch others.", "Stability away from Γ wasn't calculated.", "The remaining notes are on the crystal's structure and ground state.", "The gap in r²SCAN is typically 20 to 30% too narrow, by our tests."], "caution": "Some of these results are doubtful; see the notes after them.", "structure": {"cell": {"a": 5.313, "c": 14.198}, "sites": [["Zn", "3a", 0, 0, 0], ["In", "3a", 0, 0, 0.2727], ["In", "3a", 0, 0, 0.7727], ["Ti", "3a", 0, 0, 0.4857], ["O", "9b", 0, 0.3687, 0.2114], ["O", "9b", 0.0511, 0.6822, 0.0506]], "relaxed_in": "r²SCAN", "starting_structure": "a calculated one from the Alexandria database"}, "values": {"lines_allowed_by_symmetry": 18, "strongest_line_cm-1": 95, "strongest_line_percent_of_area": 20, "strongest_line_efficiency_1e-9_per_cm_per_sr": 260, "total_efficiency_1e-9_per_cm_per_sr": 1300, "lines": [{"frequency_cm-1": 95, "symmetry": "A", "area_percent_of_strongest": 100, "kinetic_energy_and_motion": "Zn 66%, In 17%"}, {"frequency_cm-1": 155, "symmetry": "A", "area_percent_of_strongest": 47, "kinetic_energy_and_motion": "In 71%, Zn 15%"}, {"frequency_cm-1": 163, "symmetry": "E", "area_percent_of_strongest": 34, "kinetic_energy_and_motion": "In 46%, Zn 32%, O 20%"}, {"frequency_cm-1": 195, "symmetry": "E", "area_percent_of_strongest": 5, "kinetic_energy_and_motion": "In 47%, Zn 29%"}, {"frequency_cm-1": 215, "symmetry": "A", "area_percent_of_strongest": 56, "kinetic_energy_and_motion": "O 50%, In 46%"}, {"frequency_cm-1": 217, "symmetry": "E", "area_percent_of_strongest": 80, "kinetic_energy_and_motion": "O 48%, In 30%"}, {"frequency_cm-1": 273, "symmetry": "E", "area_percent_of_strongest": 60, "kinetic_energy_and_motion": "O 59%, Ti 26%"}, {"frequency_cm-1": 327, "symmetry": "E", "area_percent_of_strongest": 8, "kinetic_energy_and_motion": "O 90%"}, {"frequency_cm-1": 356, "symmetry": "A", "area_percent_of_strongest": 19, "kinetic_energy_and_motion": "Ti 63%, O 26%"}, {"frequency_cm-1": 390, "symmetry": "A", "area_percent_of_strongest": 6, "kinetic_energy_and_motion": "O 98%"}, {"frequency_cm-1": 399, "symmetry": "E", "area_percent_of_strongest": 21, "kinetic_energy_and_motion": "O 86%"}, {"frequency_cm-1": 434, "symmetry": "E", "area_percent_of_strongest": 14, "kinetic_energy_and_motion": "O 81%, Ti 16%"}, {"frequency_cm-1": 458, "symmetry": "A", "area_percent_of_strongest": 10, "kinetic_energy_and_motion": "O 97%"}, {"frequency_cm-1": 514, "symmetry": "E", "area_percent_of_strongest": 11, "kinetic_energy_and_motion": "O 86%; stretches Ti–O"}, {"frequency_cm-1": 514, "symmetry": "A", "area_percent_of_strongest": 8, "kinetic_energy_and_motion": "O 95%; stretches Zn–O and Ti–O"}, {"frequency_cm-1": 588, "symmetry": "A", "area_percent_of_strongest": 2, "kinetic_energy_and_motion": "O 99%"}, {"frequency_cm-1": 592, "symmetry": "E", "area_percent_of_strongest": 5, "kinetic_energy_and_motion": "O 95%"}, {"frequency_cm-1": 680, "symmetry": "A", "area_percent_of_strongest": 28, "kinetic_energy_and_motion": "O 98%; stretches Ti–O"}], "optical_modes_by_where_symmetry_allows_them": {"Raman and infrared": "9A + 9E"}, "mean_electronic_permittivity": 4.83}, "ground_state": {"method": "r²SCAN", "program": "dft", "energy_above_hull_meV_per_atom": 49, "magnetic_order": "none"}, "notes_on_the_results": {"notes": ["The line at 217 cm⁻¹ is 80% as strong as the strongest, so the calculation's error could make them change places.", "In the vibration at 95 cm⁻¹, with the largest move of an atom taken as 0.1 Å, the first-order changes of length include +0.03 Å for Zn–O (1.97 Å long) and 0.00 to +0.03 Å for In–O (2.11 to 2.25 Å long, and changing most at 2.25).", "For the three strongest lines, the sites with at least 15% of the kinetic energy are: Zn (66%) in the A line at 95 cm⁻¹; O1 (38%) and In2 (29%) in the E line at 217 cm⁻¹; O1 (48%) and Ti (26%) in the E line at 273 cm⁻¹. An element's sites are numbered in the structure's order.", "Polar modes are given at their transverse frequencies, with only the Raman area that is scattered within about 15 cm⁻¹ of those. Their longitudinal and oblique waves scatter at other frequencies, up to 713 cm⁻¹, and are left out of the lines, the total and the shares.", "The remaining notes are on the crystal's structure and ground state.", "The crystal's relaxation moved far from the starting structure."]}, "run_times": {"this_property": ["r²SCAN DFPT Γ-point phonons, permittivity and Born charges with their ground state (10 atoms, 98 k-points, further k-points of its own for the field's response): 28 s on 16 vCPUs (Intel Xeon).", "r²SCAN DFPT Raman tensors and χ⁽²⁾ with their ground state (10 atoms, 3×3×3 k-mesh, 4×4×4 k-mesh for the density and further k-points of its own for the field's response): 31 s on 16 vCPUs (AMD EPYC).", "Together these used 16 vCPU-minutes."]}}